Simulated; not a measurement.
{"formula": "Y2VZnN", "space_group": "P4/mmm", "property": "magnetocrystalline anisotropy and orbital moments", "method": {"name": "r²SCAN with spin–orbit coupling, in the projected form, by second variation, summed by tetrahedra", "program": "dft", "known_error": "On 20 ferromagnetic metals in our tests, given their measured structures and orders, it had the measured easy direction for 16 and the anisotropy constant within a factor of two for 10, but another order can reverse its sign. r²SCAN has no unique form for spins that can tilt. On 60 random magnets with small cells, in the DFT code but with smearing, older PAW data and coarser k-meshes, the spin–orbit part in its multicollinear form, which we trust less, differed from the projected form's by a median of 21%, and had the other sign for 6. In the projected form, second variation came within 10% of self-consistent runs for 56 of the 58 of those that had both."}, "notes": ["The anisotropy field is 2K/M, the magnetic hardness is √(K/μ₀M²), and the bound on the energy product is for a coercivity as large as that field.", "The anisotropy is for 0 K, and includes the dipolar energy. We haven't tested the orbital moments against measurements.", "The remaining notes are on the crystal's structure and ground state.", "r²SCAN can give a metal moments that are too large, or that the real one lacks, and can choose the wrong order."], "structure": {"cell": {"a": 4.91, "c": 3.871}, "sites": [["Y", "2e", 0, 0.5, 0.5], ["V", "1a", 0, 0, 0], ["Zn", "1c", 0.5, 0.5, 0], ["N", "1b", 0, 0, 0.5]], "relaxed_in": "r²SCAN", "starting_structure": "a calculated one from the Alexandria database"}, "values": {"anisotropy_constant_MJ_per_m3": 0.07, "anisotropy_energy_meV_per_magnetic_atom": 0.041, "easy_axis": "c", "direction_is_clear_of_the_k_point_error": true, "anisotropy_field_T": 0.62, "magnetic_hardness_parameter": 1.04, "bound_on_the_energy_product_kJ_per_m3": 16, "spin_magnetisation_T": 0.29, "orbital_moments_μB": {"spins along c": {"Y": -0.001, "V": -0.028}, "spins along a": {"Y": -0.003, "V": -0.024}}}, "ground_state": {"method": "r²SCAN", "program": "dft", "energy_above_hull_meV_per_atom": 60, "magnetic_order": "ferromagnetic"}, "notes_on_the_results": {"notes": ["Spin–orbit coupling is added to the collinear state by second variation. In r²SCAN the spin moments within atomic spheres are V 1.50, Zn −0.09, N −0.14 μB.", "The easy axis is c. Spins at right angles to it, along a, cost 0.041 meV per magnetic atom more, so K = 0.070 MJ/m³, to within about 0.003 from the k-points and how they are summed.", "In meV per magnetic atom, the energy along a less that along c is made of +0.0323 from spin–orbit coupling in second variation with smearing, +0.0022 from removing the smearing and +0.0066 from the dipolar fields between the atoms (without a sample's shape). Half the change in each element's spin–orbit energy is Y +0.0565, V −0.0194, Zn −0.0074, N +0.0015. That splits what two elements cause together equally between them, and would add up to the first part if second order were exact.", "Orbital moments are means over a site's atoms, projected on orthogonalised (Löwdin) atomic orbitals, in second variation, and positive where parallel to the atom's spin.", "The dipolar part is summed over the spin density of the run without spin–orbit coupling. It leaves out each atom's field on itself, taking an atom to be all the points that lie nearest to it. With touching spheres as the atoms, it would be −0.0133 meV per magnetic atom, in place of +0.0066.", "In its projected form, r²SCAN sees the spin density only along the direction that is being tested, so a tilt of the spins away from that direction has no exchange field.", "The finest k-mesh has 3,456 points. The directions' energies are summed on it by tetrahedra, which have no smearing but converge more slowly with the k-mesh. The density, the spin and orbital moments and the elements' shares have a Gaussian smearing of 0.1 eV. The PAW data and the cutoff, of 561 eV, are the defaults of the DFT code."]}, "run_times": {"this_property": ["r²SCAN single point (5 atoms, 432 k-points, spin-polarised): 14 s on 4 vCPUs (Intel Xeon).", "NumPy and SciPy, dipolar sum over the spin density: 3 s on 4 vCPUs (Intel Xeon).", "r²SCAN single point with force-theorem magnetic anisotropy, continued from the converged state (5 atoms, 432 k-points, 3,456-point k-mesh for the non-self-consistent bands, spin-polarised): 1.8 min on 4 vCPUs (Intel Xeon).", "Together these used 8.1 vCPU-minutes."]}}